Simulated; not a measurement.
{"formula": "FeSO4·H2O", "space_group": "C2/c", "property": "band gap", "method": {"name": "HSE06, without phonons or spin–orbit coupling", "program": "dft", "known_error": "In our tests on 44 magnetic insulators of 3d metals, HSE06 missed the measured gap, mostly an edge of absorption, by 0.7 eV on average, and was usually too wide."}, "notes": ["Whether the gap is direct is judged in the zone of the magnetic cell, which is twice as large as the crystal's primitive cell and folds its bands.", "Excitations within a partly filled d shell can absorb light far below this gap.", "The remaining notes are on the crystal's structure and ground state.", "r²SCAN+U can choose the wrong magnetic order, or give one to a crystal that really has none."], "values": {"band_gap_eV": 4.34, "gap_type": "direct", "least_direct_gap_eV": 4.34, "sizes_of_the_largest_moments_within_atomic_spheres_μB": {"Fe": 3.48}}, "structure": {"cell": {"a": 6.983, "b": 7.675, "c": 7.635, "beta": 116.04}, "sites": [["Fe", "4c", 0.25, 0.25, 0], ["H", "8f", 0.0859, 0.033, 0.7073], ["S", "4e", 0, 0.4097, 0.25], ["O", "4e", 0, 0.8923, 0.25], ["O", "8f", 0.0158, 0.3014, 0.0986], ["O", "8f", 0.1925, 0.4759, 0.8383]], "relaxed_in": "r²SCAN+U (U = 2.5 eV on Fe)", "starting_structure": "a measured one from the Crystallography Open Database"}, "ground_state": {"method": "r²SCAN+U", "program": "dft", "energy_above_hull_meV_per_atom": 0, "band_gap_eV": 3.67, "magnetic_order": "antiferromagnetic"}, "run_times": {"this_property": ["HSE06 single point with band energies (36 atoms, 20 k-points, bands at 7 k-points, spin-polarised): 99 s on 16 vCPUs (AMD EPYC)."]}}